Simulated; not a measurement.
{"formula": "La3Pt7Ga4", "space_group": "C2/m", "property": "plasma frequency and Fermi velocity", "method": {"name": "r²SCAN", "program": "The DFT code and BoltzTraP2 26.3.1", "known_error": "In our tests on 28 metals, its plasma frequencies missed the measured ones by 13% in the median and were mostly too high, most of all in the magnets Fe and FeSn, at 1.7 and 2.6 times the measured."}, "notes": ["BoltzTraP2 interpolated the bands from 1662 irreducible k-points. The sums over the Fermi surface are at 300 K, without spin–orbit coupling. The plasma frequency is Drude's, unscreened. All electrons are taken to have one mean free path λ, which isn't calculated. Correlations that make electrons heavier are left out."], "values": {"plasma_frequency_eV": 3.45, "rms_fermi_velocity_1e5_m_per_s": 4.86, "resistivity_times_mean_free_path_1e-16_ohm_m2": 21.3, "lowest_plasma_frequency_eV": 2.6, "highest_plasma_frequency_eV": 4.18, "resistivity_times_mean_free_path_along_best_axis_1e-16_ohm_m2": 15.0, "resistivity_times_mean_free_path_along_worst_axis_1e-16_ohm_m2": 34.7}, "structure": {"cell": {"a": 16.316, "b": 4.262, "c": 9.573, "beta": 125.78}, "sites": [["La", "2a", 0, 0, 0], ["La", "4i", 0.3284, 0, 0.318], ["Pt", "2c", 0, 0, 0.5], ["Pt", "4i", 0.1243, 0, 0.8607], ["Pt", "4i", 0.3098, 0, 0.6913], ["Pt", "4i", 0.4866, 0, 0.7156], ["Ga", "4i", 0.131, 0, 0.4028], ["Ga", "4i", 0.3204, 0, 0.9684]], "relaxed_in": "r²SCAN", "starting_structure": "a calculated one from the Alexandria database"}, "ground_state": {"method": "r²SCAN", "program": "dft", "energy_above_hull_meV_per_atom": 26, "magnetic_order": "none"}, "notes_on_the_results": {"notes": ["The plasma frequency is 4.18 eV along b, 3.40 at 26° from [101] and 2.60 at 9° from [10−1], with a root mean square of 3.45. On their own k-mesh, these sums have 0.37 states per eV and atom at the Fermi level.", "The resistivity times λ is 15.0 × 10⁻¹⁶ Ω m² along b, 22.2 at 20° from [101] and 34.7 at 15° from [10−1], with a harmonic mean of 21.3."]}, "run_times": {"this_property": ["r²SCAN single point with band energies, 8 runs (14 atoms, 160 k-points): from 17 s (bands at 85 k-points) to 63 s (bands at 831 k-points) on 16 vCPUs (AMD EPYC), summing to 5.6 min.", "BoltzTraP2, band interpolation and Boltzmann transport, 4 runs (14 atoms, 8 bands): from 2 s (85 irreducible k-points) to 12 s (1,662 irreducible k-points) on 4 vCPUs (AMD EPYC), summing to 25 s.", "Together these used 91 vCPU-minutes."]}}